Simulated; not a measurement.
{"formula": "Zn2TiO4", "space_group": "P4_322", "property": "surface energy and band edges", "of": {"face": "(1 1 0)", "termination": "half a plane of Zn, with O at 0.93 Å beneath it as cut"}, "method": {"name": "r²SCAN on a slab, with HSE06 for the band edges that are marked so", "program": "dft", "known_error": "In our tests on ten faces, ionisation energies were on average 0.4 eV off in HSE06 and 0.8 in r²SCAN, and up to 1.1 and 1.7 too low (MgO), and seven faces' affinities 0.3 and 0.4 eV off on average, and up to 0.9 and 1.2; the surface energy is untested."}, "notes": ["The band edges are the crystal's own, and leave out the face's states in the gap.", "The cut leaves half of one plane on each side, and a face that ends in a whole plane can have very different values.", "The cut breaks 11.3 Zn–O (1.97 to 2.06 Å) and 5.6 Ti–O (2.05 Å) bonds per nm², for the two new faces together.", "The slab is bare and stoichiometric. A learned potential (PET-OMat) chose its cut and starting positions, from which r²SCAN relaxed it, with its middle held. A reconstruction may have been missed.", "The remaining notes are on the crystal's structure and ground state.", "The gap in r²SCAN is typically 20 to 30% too narrow, by our tests."], "values": {"surface_energy_J_per_m2": 1.07, "ionisation_energy_eV": 6.47, "electron_affinity_eV": 3.68, "ionisation_energy_hse06_eV": 7.26, "electron_affinity_hse06_eV": 3.09, "gap_at_face_eV": 2.47, "filled_surface_states_above_valence_top_eV": 0.31, "tensile_surface_stress_averaged_over_directions_N_per_m": 0.5, "outer_atoms_move_out_from_slab_middle_A": {"Zn": -0.72}}, "structure": {"cell": {"a": 5.999, "c": 8.38}, "sites": [["Zn", "4a", 0, 0.2432, 0], ["Zn", "4c", 0.2534, 0.2534, 0.625], ["Ti", "4b", 0.5, 0.2376, 0], ["O", "8d", 0.0244, 0.2646, 0.2503], ["O", "8d", 0.265, 0.4844, 0.0168]], "relaxed_in": "r²SCAN", "starting_structure": "a measured one from the Crystallography Open Database", "slab": {"atoms": 140, "thickness_A": 21.2, "surface_cell": {"a": 8.38, "b": 8.48, "gamma": 90.0}}}, "ground_state": {"method": "r²SCAN", "program": "dft", "energy_above_hull_meV_per_atom": 13, "magnetic_order": "none"}, "run_times": {"this_property": ["The learned potential PET-OMat, first guess at the structure, which DFT may not use (28 atoms): 11 s on 4 vCPUs (AMD EPYC).", "The learned potential PET-OMat, screening and relaxations of candidate slabs, 4 runs: from 1.8 min (at most 128 atoms, 1 face) to 8.2 min (at most 128 atoms, 10 faces) on 16 vCPUs (AMD EPYC), summing to 21 min.", "r²SCAN relaxation in a fixed cell, 6 runs (4 k-points, cell with vacuum): from 50 s (84 atoms, 7 steps) to 2.2 min (168 atoms, 8 steps) on 16 vCPUs (AMD EPYC), summing to 7.6 min.", "r²SCAN single point, 10 runs: from 14 s (56 atoms, 30 k-points) to 97 s (168 atoms, 9 k-points, cell with vacuum) on 16 vCPUs (AMD EPYC), summing to 7.7 min.", "r²SCAN single point, 2 runs: 15 s (28 atoms, 54 k-points) and 26 s (56 atoms, 3×3×3 k-mesh) on 4 vCPUs (AMD EPYC).", "r²SCAN single point with band energies, 3 runs (cell with vacuum): from 2.6 min (168 atoms, 6 k-points, bands at 14 k-points) to 4.2 min (168 atoms, 9 k-points, bands at 16 k-points) on 16 vCPUs (AMD EPYC), summing to 11 min.", "r²SCAN single point with band energies (28 atoms, 32 k-points, bands at 1 k-point): 12 s on 4 vCPUs (AMD EPYC).", "HSE06 single point with band energies (28 atoms, 32 k-points, bands at 3 k-points): 49 s on 16 vCPUs (AMD EPYC).", "HSE06 single point, 2 runs (112 atoms, 4 k-points, cell with vacuum): 36 min to 2.1 h each on 32 vCPUs (AMD EPYC).", "HSE06 single point (84 atoms, 4 k-points, cell with vacuum): 52 min on 16 vCPUs (AMD EPYC).", "Together these used 113 vCPU-hours.", "These runs were for 3 cuts of its faces together."]}}